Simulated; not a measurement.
{"formula": "TiPd12Bi3", "space_group": "P4/mmm", "property": "relaxed structure and formation energy", "method": {"name": "r²SCAN", "program": "dft", "known_error": "On alloys and other crystals with few anions or none in our tests, it missed measured formation enthalpies by 0.05 eV per atom and volumes by 1.5% on average. Its competing phases and elements may have used any of our builds. Put on one zero, their energies agreed within 0.13 meV per atom in nine of ten, but about one magnetic run in fifty ended in another state."}, "notes": ["A learned potential took the relaxation's first steps, and DFT finished it. No distortion of lower symmetry was looked for, except any that an order of spins or orbitals brings, so the crystal may be unstable against one.", "The values with spin–orbit coupling rest on a further run, with no atom moved. All the others leave it out. In our tests on four compounds of Pb, formation energies lay 0.12 eV per atom below measured enthalpies on average without the coupling, and 0.03 below with it.", "The hull is built from a list of measured and predicted phases of these elements, in the same method. Most of those were relaxed by a learned potential and then loosely by DFT, which in a few left the potential's cell as it was.", "In our tests the cohesive energies of 22 transition metals missed by 0.4 eV per atom on average, and a compound carries its elements' errors in proportion.", "Without spin–orbit coupling, which lowers free atoms of Tl, Pb, Bi and Po, the cohesive energy is too high.", "The states at the Fermi level are averaged over about 0.1 eV.", "A label such as Pd1 counts that element's sites, in the structure's order.", "The formation energy is relative to ω-Ti (lower in r²SCAN than its usual form), fcc Pd (ferromagnetic in r²SCAN, unlike the real metal; the moments lower that metal by about 10 meV per Pd atom) and rhombohedral Bi.", "Our list of phases has no other structure of this formula, so none was compared."], "structure": {"cell": {"a": 4.043, "c": 16.277}, "sites": [["Ti", "1a", 0, 0, 0], ["Pd", "1c", 0.5, 0.5, 0], ["Pd", "1d", 0.5, 0.5, 0.5], ["Pd", "2h", 0.5, 0.5, 0.2424], ["Pd", "4i", 0, 0.5, 0.1121], ["Pd", "4i", 0, 0.5, 0.3714], ["Bi", "1b", 0, 0, 0.5], ["Bi", "2g", 0, 0, 0.2439]], "relaxed_in": "r²SCAN", "before_relaxation": {"source": "a calculated one from the Alexandria database", "space_group": "P4/mmm", "cell": {"a": 4.08, "c": 16.427}, "sites": [["Ti", "1a", 0, 0, 0], ["Pd", "1c", 0.5, 0.5, 0], ["Pd", "1d", 0.5, 0.5, 0.5], ["Pd", "2h", 0.5, 0.5, 0.2427], ["Pd", "4i", 0, 0.5, 0.1119], ["Pd", "4i", 0, 0.5, 0.3714], ["Bi", "1b", 0, 0, 0.5], ["Bi", "2g", 0, 0, 0.2437]]}}, "values": {"formation_energy_eV_per_atom": -0.318, "energy_above_hull_meV_per_atom": 30, "cohesive_energy_eV_per_atom": 4.11, "band_gap_eV": 0.0, "states_at_fermi_level_per_eV_per_atom": 0.73, "unenhanced_sommerfeld_coefficient_mJ_per_K2_per_mol_of_atoms": 1.72, "density_g_per_cm3": 12.18, "volume_Å3_per_atom": 16.63, "magnetic_order": "none", "formation_energy_with_spin_orbit_eV_per_atom": -0.281, "band_gap_with_spin_orbit_eV": 0.0, "states_at_fermi_level_with_spin_orbit_per_eV_per_atom": 0.68, "dimensions_of_bonding": 3, "is_polar": false, "nearest_neighbours_Å": {"Pd–Pd": 2.72, "Ti–Pd": 2.72, "Pd–Bi": 2.86}, "neighbours": {"Ti": "12 Pd (8 at 2.72 and 4 at 2.86 Å) [cuboctahedron]", "Pd1": "8 Pd at 2.72 Å and 4 Ti at 2.86 Å [cuboctahedron]", "Pd2 and Pd3": "4 Bi at 2.86 Å and 8 Pd at 2.91 to 2.93 Å [cuboctahedron]", "Pd4": "2 Ti at 2.72 Å, 8 Pd (2 at 2.72, 4 at 2.86 and 2 at 2.93 Å) and 2 Bi at 2.95 Å [cuboctahedron]", "Pd5": "8 Pd (4 at 2.86 and 4 at 2.91 Å) and 4 Bi (2 at 2.90 and 2 at 2.91 Å) [cuboctahedron]", "Bi1 and Bi2": "12 Pd at 2.86 to 2.95 Å [cuboctahedron]"}, "shortest_distances_of_other_pairs_Å": {"Ti–Bi": 3.97}, "lowest_mixture_of_other_formulas": [{"formula": "Pd5Bi2", "space_group": "C2/m", "share_of_atoms": 0.656, "formation_energy_eV_per_atom": -0.256, "structure_is_from": "the Materials Project"}, {"formula": "TiPd5", "space_group": "Cmmm", "share_of_atoms": 0.281, "formation_energy_eV_per_atom": -0.491, "structure_is_by_analogy": true}, {"formula": "TiPd3", "space_group": "P6_3/mmc", "share_of_atoms": 0.062, "formation_energy_eV_per_atom": -0.658, "structure_is_from": "the Materials Project"}], "energy_above_that_mixture_meV_per_atom": 30}, "notes_on_the_results": {"notes": ["No lower state came from starting with parallel or opposed spins."]}, "run_times": {"relaxation_and_ground_state": ["The learned potential PET-MAD, first guess at the structure, which DFT may not use (16 atoms): 13 s on 4 vCPUs (AMD EPYC).", "r²SCAN single point, 5 runs (16 atoms): from 21 s (144 k-points, light settings) to 52 s (144 k-points, spin-polarised, light settings) on 4 vCPUs (Intel Xeon), summing to 3.4 min.", "r²SCAN single point, 4 runs: from 15 s (16 atoms, 864 k-points) to 60 s (32 atoms, 72 k-points, spin-polarised, light settings) on 16 vCPUs, summing to 2.0 min.", "r²SCAN relaxation (16 atoms, 243 k-points, 5 steps): 16 s on 16 vCPUs (Intel Xeon).", "r²SCAN single point with band energies (16 atoms, 196 k-points, bands at 103 k-points): 19 s on 16 vCPUs (Intel Xeon).", "r²SCAN single point with density of states (16 atoms, 98 k-points, 784-point k-mesh for the density of states): 16 s on 16 vCPUs (Intel Xeon).", "r²SCAN+SOC single point with density of states (16 atoms, 98 k-points, 784-point k-mesh for the density of states): 1.8 min on 16 vCPUs (Intel Xeon).", "Together these used 90 vCPU-minutes."]}}